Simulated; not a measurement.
{"formula": "Ba6Ag2In", "space_group": "Immm", "property": "electric field gradients and quadrupole couplings", "method": {"name": "r²SCAN", "program": "dft", "known_error": "These runs use the DFT code's usual PAW data, as the ground state did."}, "notes": ["The gradients are for atoms at rest. Vzz is the tensor's principal value of largest size. A coupling is the size of eQVzz/h, for the isotope's tabulated quadrupole moment Q (Stone, IAEA, INDC(NDS)-0833, 2021). A site's number counts its element's sites in the structure's order.", "Spin–orbit coupling is left out, which can move the gradients at and beside In. In our tests it moved some heavy elements' by next to nothing, and Bi's in Bi₂Se₃ by over half.", "The gradients are those of the magnetic state, whose order, uneven filling of the orbitals or slight distortion can give a site a gradient or an asymmetry that the structure's symmetry forbids. Where it makes a site's atoms differ, the largest is given. An NQR line leaves out the hyperfine field of that order, which would split it.", "The remaining notes are on the crystal's structure and ground state.", "r²SCAN can give a metal moments that are too large, or that the real one lacks, and can choose the wrong order."], "caution": "Some of these results are doubtful; see the notes after them.", "structure": {"cell": {"a": 11.088, "b": 11.895, "c": 12.137}, "sites": [["Ba", "8l", 0, 0.3203, 0.2454], ["Ba", "8m", 0.1894, 0, 0.1606], ["Ba", "8n", 0.2772, 0.3286, 0], ["Ag", "4g", 0, 0.1778, 0], ["Ag", "4i", 0, 0, 0.3827], ["In", "2b", 0, 0.5, 0.5], ["In", "2d", 0.5, 0, 0.5]], "relaxed_in": "r²SCAN", "starting_structure": "a calculated one from the Alexandria database"}, "values": {"sites": {"Ba1": {"Vzz_1e21_V_per_m2": 6.6, "asymmetry": 0.76, "isotope": "137Ba", "quadrupole_coupling_size_MHz": 37.6, "highest_NQR_line_MHz": 20.6}, "Ba2": {"Vzz_1e21_V_per_m2": 2.92, "asymmetry": 0.95, "isotope": "137Ba", "quadrupole_coupling_size_MHz": 16.7, "highest_NQR_line_MHz": 9.51}, "Ba3": {"Vzz_1e21_V_per_m2": -4.95, "asymmetry": 0.93, "isotope": "137Ba", "quadrupole_coupling_size_MHz": 28.2, "highest_NQR_line_MHz": 16.0}, "Ag1": {"Vzz_1e21_V_per_m2": 4.18, "asymmetry": 0.64}, "Ag2": {"Vzz_1e21_V_per_m2": 4.49, "asymmetry": 0.19}, "In1": {"Vzz_1e21_V_per_m2": 5.69, "asymmetry": 0.3, "Vzz_axis": "along b", "isotope": "115In", "quadrupole_coupling_size_MHz": 106, "highest_NQR_line_MHz": 17.6}, "In2": {"Vzz_1e21_V_per_m2": 5.71, "asymmetry": 0.21, "Vzz_axis": "along b (towards a neighbouring Ag)", "isotope": "115In", "quadrupole_coupling_size_MHz": 107, "highest_NQR_line_MHz": 17.7}}}, "ground_state": {"method": "r²SCAN", "program": "dft", "energy_above_hull_meV_per_atom": null, "magnetic_order": "ferromagnetic"}, "notes_on_the_results": {"notes": ["At Ba1, Ba2, Ba3, Ag1 and Ag2, a coarser mesh of k-points may change the gradient by up to a quarter, or by 0.04 × 10²¹ V/m² where it is small.", "Where the asymmetry is near 1, Vzz's sign and axis say little.", "The remaining notes are on the crystal's structure and ground state.", "We don't give the energy above the hull, which is in doubt."]}, "run_times": {"this_property": ["r²SCAN single point with electric field gradients (18 atoms, 256 k-points, spin-polarised): 7.3 min on 16 vCPUs (Intel Xeon).", "r²SCAN single point with electric field gradients on a coarser k-mesh as a check (18 atoms, 108 k-points, spin-polarised): 7.0 min on 16 vCPUs (Intel Xeon).", "Together these used 3.8 vCPU-hours."]}}